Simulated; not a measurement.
{"formula": "LiPr2OsO6", "space_group": "P2_1/c", "property": "infrared spectrum", "method": {"name": "r²SCAN, from the harmonic vibrations at Γ and the Born charges, with those charges from Berry phases, and with the electronic permittivity in HSE06", "program": "our DFT code", "known_error": "In our tests of r²SCAN on 200 measured infrared and Raman lines of 41 crystals, half of the frequencies were within 1.6% and nine in ten within 7%, soft ones worst, but no intensity was compared with a measurement; none of those tests used our PAW files with 4f in the core or was on a magnet."}, "notes": ["In our tests HSE06's electronic permittivity was 5% below the measured one in MnO, and 7 to 25% below PBEsol+U's in four oxides.", "By symmetry, the optical modes are 12Ag + 12Bg, seen in Raman spectra alone; and 17Au + 16Bu, seen in infrared spectra alone.", "Only a few kinds of bond are examined in naming a mode's motion, so it may also stretch others.", "The magnetic order has less symmetry than the atoms, and the modes are averaged over its domains, so any splitting that it causes is left out.", "The lines are at their harmonic, transverse frequencies. Stability away from Γ wasn't calculated. Intensities are areas, averaged over directions and for a mole of the formula as it's written. A relative one has the largest as 100, and is null where symmetry forbids the line. Brackets give the direction of the field that is absorbed. Only the main shares of the kinetic energy are given.", "The values leave out spin–orbit coupling.", "The remaining notes are on the crystal's structure and ground state.", "Pr is calculated as trivalent, with its 4f electrons held in the core, so their moment and levels are left out. Its PAW file is pslibrary's, regenerated with an added f projector that was set by agreement with VASP.", "Pr's filled 4f level can really lie above the anions' bands, and narrow the gap greatly.", "With spin–orbit coupling a gap in r²SCAN is usually too narrow, so it needn't be nearer the real one than the gap without.", "The ground state's values with spin–orbit coupling are our DFT code's without it, plus the changes that VASP finds in r²SCAN, since our DFT code can't add it with our PAW files that hold 4f electrons in the core.", "The magnetic orders were compared without spin–orbit coupling, which is strong on Os, and can change which is lowest.", "r²SCAN can choose the wrong magnetic order, or give one to a crystal that really has none."], "caution": "The crystal's structure or ground state is in some doubt; see the notes after the results.", "values": {"infrared_active_lines": 33, "strongest_line_cm-1": 308, "its_intensity_km_per_mol": 1098, "total_intensity_km_per_mol": 9041, "highest_polar_longitudinal_frequency_cm-1": 689, "lines": [{"frequency_cm-1": 76, "symmetry": "Au (∥ b)", "relative_intensity": 0, "raman_active": false, "kinetic_energy": "Pr 58%, Os 31%"}, {"frequency_cm-1": 100, "symmetry": "Au (∥ b)", "relative_intensity": 0, "raman_active": false, "kinetic_energy": "Pr 79%, Os 17%"}, {"frequency_cm-1": 102, "symmetry": "Ag", "relative_intensity": null, "raman_active": true, "kinetic_energy": "Pr 93%"}, {"frequency_cm-1": 102, "symmetry": "Bg", "relative_intensity": null, "raman_active": true, "kinetic_energy": "Pr 96%"}, {"frequency_cm-1": 102, "symmetry": "Bu (⊥ b)", "relative_intensity": 0, "raman_active": false, "kinetic_energy": "Os 48%, Pr 42%"}, {"frequency_cm-1": 137, "symmetry": "Ag", "relative_intensity": null, "raman_active": true, "kinetic_energy": "Pr 90%"}, {"frequency_cm-1": 143, "symmetry": "Ag", "relative_intensity": null, "raman_active": true, "kinetic_energy": "Pr 96%"}, {"frequency_cm-1": 146, "symmetry": "Au (∥ b)", "relative_intensity": 5, "raman_active": false, "kinetic_energy": "Os 71%, Pr 16%", "motion": "shifts OsO₆ groups"}, {"frequency_cm-1": 147, "symmetry": "Bu (⊥ b)", "relative_intensity": 32, "raman_active": false, "kinetic_energy": "Pr 48%, Os 40%"}, {"frequency_cm-1": 151, "symmetry": "Bu (⊥ b)", "relative_intensity": 18, "raman_active": false, "kinetic_energy": "Os 45%, Pr 43%"}, {"frequency_cm-1": 153, "symmetry": "Bg", "relative_intensity": null, "raman_active": true, "kinetic_energy": "Pr 94%"}, {"frequency_cm-1": 158, "symmetry": "Au (∥ b)", "relative_intensity": 10, "raman_active": false, "kinetic_energy": "Os 56%, Pr 28%", "motion": "shifts OsO₆ groups"}, {"frequency_cm-1": 169, "symmetry": "Bg", "relative_intensity": null, "raman_active": true, "kinetic_energy": "Pr 86%"}, {"frequency_cm-1": 174, "symmetry": "Bu (⊥ b)", "relative_intensity": 18, "raman_active": false, "kinetic_energy": "Pr 55%, Os 24%, O 19%"}, {"frequency_cm-1": 178, "symmetry": "Au (∥ b)", "relative_intensity": 14, "raman_active": false, "kinetic_energy": "Pr 56%, Os 31%"}, {"frequency_cm-1": 214, "symmetry": "Bg", "relative_intensity": null, "raman_active": true, "kinetic_energy": "O 98%", "motion": "turns OsO₆ groups"}, {"frequency_cm-1": 229, "symmetry": "Ag", "relative_intensity": null, "raman_active": true, "kinetic_energy": "O 86%", "motion": "turns OsO₆ groups"}, {"frequency_cm-1": 252, "symmetry": "Bg", "relative_intensity": null, "raman_active": true, "kinetic_energy": "O 95%", "motion": "turns OsO₆ groups"}, {"frequency_cm-1": 266, "symmetry": "Ag", "relative_intensity": null, "raman_active": true, "kinetic_energy": "O 99%", "motion": "turns OsO₆ groups"}, {"frequency_cm-1": 269, "symmetry": "Au (∥ b)", "relative_intensity": 38, "raman_active": false, "kinetic_energy": "Li 87%"}, {"frequency_cm-1": 269, "symmetry": "Bu (⊥ b)", "relative_intensity": 4, "raman_active": false, "kinetic_energy": "Li 87%"}, {"frequency_cm-1": 286, "symmetry": "Au (∥ b)", "relative_intensity": 8, "raman_active": false, "kinetic_energy": "O 80%, Li 16%", "motion": "bends OsO₆ groups"}, {"frequency_cm-1": 292, "symmetry": "Bg", "relative_intensity": null, "raman_active": true, "kinetic_energy": "O 90%", "motion": "turns OsO₆ groups"}, {"frequency_cm-1": 297, "symmetry": "Au (∥ b)", "relative_intensity": 5, "raman_active": false, "kinetic_energy": "Li 53%, O 41%"}, {"frequency_cm-1": 300, "symmetry": "Bu (⊥ b)", "relative_intensity": 7, "raman_active": false, "kinetic_energy": "O 67%, Li 26%", "motion": "bends OsO₆ groups"}, {"frequency_cm-1": 301, "symmetry": "Ag", "relative_intensity": null, "raman_active": true, "kinetic_energy": "O 97%", "motion": "turns OsO₆ groups"}, {"frequency_cm-1": 308, "symmetry": "Bu (⊥ b)", "relative_intensity": 100, "raman_active": false, "kinetic_energy": "Li 61%, O 33%"}, {"frequency_cm-1": 320, "symmetry": "Bu (⊥ b)", "relative_intensity": 65, "raman_active": false, "kinetic_energy": "O 74%, Os 18%", "motion": "bends OsO₆ groups"}, {"frequency_cm-1": 329, "symmetry": "Au (∥ b)", "relative_intensity": 6, "raman_active": false, "kinetic_energy": "O 82%", "motion": "bends OsO₆ groups"}, {"frequency_cm-1": 334, "symmetry": "Bu (⊥ b)", "relative_intensity": 7, "raman_active": false, "kinetic_energy": "O 92%", "motion": "bends OsO₆ groups"}, {"frequency_cm-1": 336, "symmetry": "Au (∥ b)", "relative_intensity": 38, "raman_active": false, "kinetic_energy": "O 78%, Li 17%", "motion": "bends OsO₆ groups"}, {"frequency_cm-1": 356, "symmetry": "Au (∥ b)", "relative_intensity": 18, "raman_active": false, "kinetic_energy": "O 83%", "motion": "bends OsO₆ groups"}, {"frequency_cm-1": 356, "symmetry": "Ag", "relative_intensity": null, "raman_active": true, "kinetic_energy": "O 98%", "motion": "bends OsO₆ groups"}, {"frequency_cm-1": 373, "symmetry": "Bu (⊥ b)", "relative_intensity": 67, "raman_active": false, "kinetic_energy": "O 72%, Li 21%", "motion": "bends OsO₆ groups"}, {"frequency_cm-1": 376, "symmetry": "Au (∥ b)", "relative_intensity": 28, "raman_active": false, "kinetic_energy": "Li 80%, O 19%"}, {"frequency_cm-1": 383, "symmetry": "Bu (⊥ b)", "relative_intensity": 53, "raman_active": false, "kinetic_energy": "O 76%", "motion": "bends OsO₆ groups"}, {"frequency_cm-1": 383, "symmetry": "Bg", "relative_intensity": null, "raman_active": true, "kinetic_energy": "O 96%", "motion": "bends OsO₆ groups"}, {"frequency_cm-1": 393, "symmetry": "Bu (⊥ b)", "relative_intensity": 35, "raman_active": false, "kinetic_energy": "Li 57%, O 38%"}, {"frequency_cm-1": 403, "symmetry": "Ag", "relative_intensity": null, "raman_active": true, "kinetic_energy": "O 100%", "motion": "bends OsO₆ groups"}, {"frequency_cm-1": 406, "symmetry": "Au (∥ b)", "relative_intensity": 49, "raman_active": false, "kinetic_energy": "O 92%", "motion": "bends OsO₆ groups"}, {"frequency_cm-1": 421, "symmetry": "Ag", "relative_intensity": null, "raman_active": true, "kinetic_energy": "O 100%", "motion": "bends OsO₆ groups"}, {"frequency_cm-1": 425, "symmetry": "Bg", "relative_intensity": null, "raman_active": true, "kinetic_energy": "O 98%", "motion": "bends OsO₆ groups"}, {"frequency_cm-1": 441, "symmetry": "Au (∥ b)", "relative_intensity": 0, "raman_active": false, "kinetic_energy": "O 87%", "motion": "bends OsO₆ groups"}, {"frequency_cm-1": 456, "symmetry": "Bu (⊥ b)", "relative_intensity": 4, "raman_active": false, "kinetic_energy": "O 94%", "motion": "bends OsO₆ groups"}, {"frequency_cm-1": 468, "symmetry": "Bg", "relative_intensity": null, "raman_active": true, "kinetic_energy": "O 100%", "motion": "bends OsO₆ groups"}, {"frequency_cm-1": 551, "symmetry": "Bu (⊥ b)", "relative_intensity": 9, "raman_active": false, "kinetic_energy": "O 87%", "motion": "stretches Os–O antisymmetrically"}, {"frequency_cm-1": 557, "symmetry": "Au (∥ b)", "relative_intensity": 56, "raman_active": false, "kinetic_energy": "O 88%", "motion": "stretches Os–O antisymmetrically"}, {"frequency_cm-1": 564, "symmetry": "Ag", "relative_intensity": null, "raman_active": true, "kinetic_energy": "O 100%", "motion": "stretches Os–O antisymmetrically"}, {"frequency_cm-1": 565, "symmetry": "Bu (⊥ b)", "relative_intensity": 73, "raman_active": false, "kinetic_energy": "O 89%", "motion": "stretches Os–O antisymmetrically"}, {"frequency_cm-1": 569, "symmetry": "Au (∥ b)", "relative_intensity": 0, "raman_active": false, "kinetic_energy": "O 86%", "motion": "stretches Os–O antisymmetrically"}, {"frequency_cm-1": 574, "symmetry": "Bu (⊥ b)", "relative_intensity": 53, "raman_active": false, "kinetic_energy": "O 88%", "motion": "stretches Os–O antisymmetrically"}, {"frequency_cm-1": 576, "symmetry": "Ag", "relative_intensity": null, "raman_active": true, "kinetic_energy": "O 100%", "motion": "stretches Os–O antisymmetrically"}, {"frequency_cm-1": 578, "symmetry": "Bg", "relative_intensity": null, "raman_active": true, "kinetic_energy": "O 100%", "motion": "stretches Os–O antisymmetrically"}, {"frequency_cm-1": 618, "symmetry": "Au (∥ b)", "relative_intensity": 3, "raman_active": false, "kinetic_energy": "O 85%", "motion": "stretches Os–O antisymmetrically"}, {"frequency_cm-1": 637, "symmetry": "Bg", "relative_intensity": null, "raman_active": true, "kinetic_energy": "O 99%", "motion": "stretches Os–O antisymmetrically"}, {"frequency_cm-1": 693, "symmetry": "Bg", "relative_intensity": null, "raman_active": true, "kinetic_energy": "O 100%", "motion": "stretches Os–O symmetrically"}, {"frequency_cm-1": 707, "symmetry": "Ag", "relative_intensity": null, "raman_active": true, "kinetic_energy": "O 100%", "motion": "stretches Os–O symmetrically"}]}, "structure": {"cell": {"a": 5.486, "b": 5.748, "c": 9.505, "beta": 124.84}, "sites": [["Li", "2a", 0, 0, 0], ["Pr", "4e", 0.2348, 0.0622, 0.7489], ["Os", "2d", 0.5, 0, 0.5], ["O", "4e", 0.1661, 0.1917, 0.4556], ["O", "4e", 0.2636, 0.7154, 0.4517], ["O", "4e", 0.3448, 0.0248, 0.2566]], "relaxed_in": "r²SCAN", "starting_structure": "a calculated one from the Materials Project"}, "ground_state": {"method": "r²SCAN", "program": "our DFT code", "energy_above_hull_meV_per_atom": 0, "magnetic_order_without_4f_moments": "antiferromagnetic"}, "notes_on_the_results": {"notes": ["The Born charges, as means over directions and each element's atoms, are 1.43 for Li, 4.10 for Pr, 4.95 for Os and −2.43 for O. A line's dipole needn't follow from the mean Born charges, since their principal values run from −3.68 to −1.57 for O.", "The remaining notes are on the crystal's structure and ground state.", "The ground state's band edges weren't searched for again with spin–orbit coupling, so its gap with that may be too wide.", "Without a U, the gap in r²SCAN of a compound with moments on an open d shell can be several times too narrow."]}, "run_times": {"this_property": ["Our DFT code, r²SCAN finite-difference Γ-point phonons with their ground state (40 atoms, 48 k-points, spin-polarised): 3.4 h on 16 vCPUs (AMD EPYC).", "Our DFT code, r²SCAN single point with Berry-phase polarisation, 61 runs (40 atoms, 5×5×5 k-mesh, spin-polarised): 59 s to 3.0 min each on 16 vCPUs (AMD EPYC), summing to 2.1 h.", "Our DFT code, HSE06 single point (40 atoms, 16 k-points, spin-polarised): 21 min on 16 vCPUs (AMD EPYC).", "Our DFT code, HSE06 DFPT permittivity and Born charges with their ground state (40 atoms, 16 k-points, spin-polarised): 68 min on 32 vCPUs (AMD EPYC).", "Together these used 130 vCPU-hours."]}}